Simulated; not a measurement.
{"formula": "Co2MnGe", "space_group": "P4/mmm", "property": "plasma frequency and Fermi velocity", "method": {"name": "r²SCAN", "program": "The DFT code and BoltzTraP2 26.3.1", "known_error": "In our tests on 28 metals, its plasma frequencies missed the measured ones by 13% in the median and were mostly too high, most of all in the magnets Fe and FeSn, at 1.7 and 2.6 times the measured."}, "notes": ["BoltzTraP2 interpolated the bands from 384 irreducible k-points. The sums over the Fermi surface are at 300 K, without spin–orbit coupling. The plasma frequency is Drude's, unscreened. All electrons are taken to have one mean free path λ, which isn't calculated. Correlations that make electrons heavier are left out.", "These are the figures of the magnetic order that is given, and can change much with that order.", "The remaining notes are on the crystal's structure and ground state.", "r²SCAN puts the magnetic metals Cr, Fe and Co too low in energy beside many of their compounds, so one that has been made can seem unstable, most of all where that element is among its competing phases.", "r²SCAN can give a metal moments that are too large, or that the real one lacks, and can choose the wrong order."], "structure": {"cell": {"a": 3.955, "c": 2.965}, "sites": [["Co", "2e", 0, 0.5, 0.5], ["Mn", "1a", 0, 0, 0], ["Ge", "1c", 0.5, 0.5, 0]], "relaxed_in": "r²SCAN", "starting_structure": "a calculated one from the Open Quantum Materials Database"}, "values": {"plasma_frequency_eV": 3.52, "rms_fermi_velocity_1e5_m_per_s": 4.15, "resistivity_times_mean_free_path_1e-16_ohm_m2": 18.0, "lowest_plasma_frequency_eV": 3.49, "highest_plasma_frequency_eV": 3.53, "resistivity_times_mean_free_path_along_best_axis_1e-16_ohm_m2": 17.9, "resistivity_times_mean_free_path_along_worst_axis_1e-16_ohm_m2": 18.0, "spin_polarisation_of_current_percent": 100}, "ground_state": {"method": "r²SCAN", "program": "dft", "energy_above_hull_meV_per_atom": 72, "magnetic_order": "ferromagnetic"}, "notes_on_the_results": {"notes": ["The plasma frequency is 3.53 eV in the ab plane and 3.49 along c, with a root mean square of 3.52.", "The resistivity times λ is 18.0 × 10⁻¹⁶ Ω m² in the ab plane and 17.9 along c, with a harmonic mean of 18.0.", "The mean plasma frequency is 3.52 eV for the majority spin and 0.01 eV for the minority spin, which add in squares. In these sums the two spins have 0.32 and 0.00 states per eV and atom. With one relaxation time, the current's spin polarisation is 100%, in favour of the majority spin.", "The remaining notes are on the crystal's structure and ground state.", "The crystal lies 72 meV per atom above another structure of this formula, one from the Materials Project in space group Fm-3m."]}, "run_times": {"this_property": ["r²SCAN single point with band energies (4 atoms, 4,320 k-points, bands at 164 k-points, spin-polarised): 28 s on 4 vCPUs (AMD EPYC).", "r²SCAN single point with band energies, 2 runs (4 atoms, 4,320 k-points, spin-polarised): 9 s (bands at 384 k-points) and 12 s (bands at 320 k-points) on 16 vCPUs (AMD EPYC).", "BoltzTraP2, band interpolation and Boltzmann transport, 2 runs (4 atoms, 7 bands): 10 s (164 irreducible k-points) and 10 s (384 irreducible k-points) on 4 vCPUs (Intel Xeon).", "Together these used 8.8 vCPU-minutes."]}}